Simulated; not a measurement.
{"series": "Guests making the same hops into vacancies of amorphous Hf₄₁Si₁₁N₄₈, in which only the guest changes", "guest": "Hf", "host": "amorphous Hf₄₁Si₁₁N₄₈", "what": "One Hf atom on a site of Hf, hopping into a vacancy of that site's element beside it. A real glass needn't diffuse by vacancies, which can close up, above all when it's warm.", "method": "Plane-wave PAW DFT in our DFT code, in neutral cells at the host's own lattice, with a Gaussian smearing of 0.1 eV and no vibrational terms. r²SCAN relaxed the atoms to about 0.025 eV/Å, and ran climbing-image elastic bands to 0.06, at the one k-point (¼, ¼, ¼) and without the program's default test that a top has only one unstable direction. Its energies are single points with a search for lower electronic states, on a shifted 2×2×2 mesh, with a smooth cutoff centred on 510 eV, and are extrapolated to no smearing. PBEsol and RPBE have the same structures, scaled to the host's volume in that functional, with no relaxation or search of their own, so a very low barrier can come out negative. They start from r²SCAN's state, or for a foreign guest from V to Ni afresh, with a moment on it.", "search": "The learned potential PET-MAD-S 1.6 tried 24 random vacancies, each with up to three of its nearest like atoms. 21 stayed open at both ends of a hop with a barrier, and each took its easiest such hop. r²SCAN ran 12 of them for the host's own atom, and these are among those that it confirmed. So they aren't a fair sample of all its sites, and probably favour that atom over a guest. A guest starts from that atom's band. The potential also relaxed three bowed paths for it, and r²SCAN ran the lowest that went another way, if that was about as low. Other neighbours' hops, and the vacancy's way back round the guest, weren't tried.", "definitions": "The substitution energy is that of exchanging a host atom for the guest, with both elements as reservoirs. It and the binding count from any lower state to which the host relaxed once its atom was put back (host_settled_by_eV). A vacancy's formation energy is against its own element too. The binding is positive where the guest makes the vacancy cheaper to form. The barrier is the path's top over its start. The activation over the host's own atom is the guest's barrier, less that atom's on the same hop and less the binding. An element's reference is its crystal, relaxed in each functional: hexagonal close-packed Hf. A rate is (kT/h) exp(−barrier/kT), with that prefactor assumed, for a guest that is already at the start. It ignores the hop back, and so is no rate of diffusion. Neighbours lie within 0.45 Å of the sum of the two covalent radii. Charges and volumes are Bader's, and are null where the program warned of unstable basins at or beside the guest, and for Be, whose charges proved erratic. Moments are Hirshfeld's, and in a host that is otherwise no magnet a small one on the cell alone may be an artefact. atoms_near lists those within 3.6 Å of the guest, by their x, y and z from it in Å. band is at the one k-point, and gives each image's distance of the guest from its start in Å, and its energy in eV. Of the other bands, an unfinished one was usually stopped as too high, so its top is no saddle, and one to no well ends under 0.05 eV below its top. band's_warnings are the program's own codes. estimated_change_at_a_relaxed_volume_eV comes from the pressures and the bulk modulus, and isn't included in any value.", "lab_check": "This sort of host hasn't been checked. In metallic glasses, changes between guests in the main method's mean activation over the host's own atom missed those in measured activation energies of diffusion by 105% of their size.", "known_errors": "Sites differ, and one guest's barriers in one host scatter by a median 60% of their mean. A missed path leaves a barrier too high. Twice as many bowed paths from another seed moved 48 barriers by a mean of 0.000 eV (0.0% of their mean size). Going from the one k-point to the mesh moved 1309 barriers of voids and vacancies by a mean of 0.05 eV (5% of their mean size), and a 3×3×3 mesh then moved 16 voids' barriers by a mean of 0.02 eV (1% of their mean size). VASP's r²SCAN, on the same structures, differed from 23 barriers by a mean of 0.005 eV (0.5% of their mean size). The test of a top's order left 13 voids' barriers unchanged, 12 of them in metallic glasses. Three more, in trial cells of nitrides, gave no comparison, as the repeat found a lower start. No larger cell was tried.", "the_host": {"cells": "3 periodic cells with no surface, chosen from four or five for a low energy and no strong Bragg peak, though so small a cell can be partly ordered or demixed. Learned potentials quenched them from the melt (NEP89, under 1 GPa, at about 600 K/ps; PET-MAD-S 1.6 at about 300 K/ps), with springs to keep hot anions from pairing. The learned PET-MAD-S 1.6 annealed each briefly and kept whichever of 430 or more local disturbances, swaps of unlike atoms among them, lowered it, and r²SCAN relaxed it to about zero stress. Such a glass can still settle further, and a deposited film can be more porous, less pure or crystalline.", "atoms_in_a_cell": {"Hf": 46, "N": 54, "Si": 12}, "in_r²SCAN_without_spin": {"density_g_cm3": 9.89, "one_cell's_rough_bulk_modulus_GPa": 170, "states_at_the_Fermi_level_per_eV_and_atom": 0.15, "mean_Bader_charges_e": {"Hf": 2.19, "N": -1.85, "Si": -0.09}}}, "over_the_hops": {"on_Hf_sites": {"barrier_eV": {"count": 4, "mean": {"r²SCAN": 1.8, "PBEsol": 1.77, "RPBE": 1.65}, "r²SCAN's_range": [1.19, 2.84], "r²SCAN's_standard_error": 0.37, "methods'_agreement_beyond_0.05_eV": {"on_each_member's_sign": {"agree": 4, "disagree": 0}, "on_each_pair's_order": {"agree": 6, "disagree": 0}}}}}, "hops": [{"hop": 1, "cell": 1, "between_sites_of": "Hf", "barrier_eV": {"r²SCAN": 1.19, "PBEsol": 1.19, "RPBE": 1.15}, "end_over_start_eV": {"r²SCAN": 0.01, "PBEsol": -0.17, "RPBE": 0.1}, "vacancy's_formation_energy_with_no_guest_eV": {"r²SCAN": 2.81, "PBEsol": 3.36, "RPBE": 2.31}, "log10_of_the_hop's_rate_per_s": {"100 °C": {"r²SCAN": -3.2, "PBEsol": -3.2, "RPBE": -2.6, "spread": 0.6}, "400 °C": {"r²SCAN": 4.2, "PBEsol": 4.2, "RPBE": 4.6, "spread": 0.4}}, "in_r²SCAN": {"at_the_start": {"neighbours": {"Hf": {"count": 9, "shortest_Å": 3.32, "mean_Å": 3.61}, "N": {"count": 5, "shortest_Å": 2.15, "mean_Å": 2.3}, "Si": {"count": 3, "shortest_Å": 2.67, "mean_Å": 2.81}}, "charge_e": 2.27, "volume_Å³": 12.1, "moment_μB": 0.0, "atoms_near": "N 1.14 -1.59 -0.88; N -0.50 0.83 -2.03; N 0.66 2.15 -0.11; N 0.86 -0.79 2.01; N -1.20 1.37 1.71; Si -2.38 -1.20 -0.14; Si -0.70 2.37 -1.28; Si 0.54 -2.92 0.12; N 3.22 0.06 0.09; Hf -0.23 0.45 3.28; Hf 2.76 0.30 2.08; Hf 0.14 3.07 1.71; Hf -1.39 -2.62 2.02"}, "at_the_top": {"neighbours": {"Hf": {"count": 8, "shortest_Å": 3.26, "mean_Å": 3.55}, "N": {"count": 4, "shortest_Å": 2.02, "mean_Å": 2.1}, "Si": {"count": 2, "shortest_Å": 2.82, "mean_Å": 3.06}}, "charge_e": 2.44, "volume_Å³": 12.3, "moment_μB": 0.0, "atoms_near": "N 0.16 -2.00 -0.27; N -1.53 0.59 -1.33; N 2.01 -0.14 0.72; N -0.43 1.99 0.67; Si -1.82 2.10 -0.48; N -0.19 -1.05 2.72; N 0.94 2.04 -2.00; Hf 2.31 -2.25 0.48; Hf 1.64 0.05 2.87; Si -0.55 -3.15 0.85; Hf 1.05 3.16 -0.30; N 2.00 -0.56 -2.69; Hf -0.61 0.91 -3.23; Hf -0.70 -2.82 -1.99"}, "moving_most_across_the_top": "the guest", "at_the_end": {"neighbours": {"Hf": {"count": 8, "shortest_Å": 3.12, "mean_Å": 3.44}, "N": {"count": 6, "shortest_Å": 2.09, "mean_Å": 2.22}, "Si": {"count": 1, "shortest_Å": 2.98, "mean_Å": 2.98}}, "charge_e": 2.44, "volume_Å³": 11.1, "moment_μB": 0.0}, "jump_Å": 2.37, "neighbours_left_behind": 10, "other_atoms_that_moved_over_1_Å": [], "band": [[0.0, 0.0], [0.3, 0.14], [0.9, 0.57], [1.4, 1.2], [1.8, 0.61], [2.2, 0.1], [2.4, 0.04], [2.4, 0.1], [2.4, 0.04]], "moved_with_spin": false, "rise_in_the_cell's_pressure_from_start_to_top_GPa": 0.56, "estimated_change_at_a_relaxed_volume_eV": {"barrier": 0.0}}}, {"hop": 2, "cell": 1, "between_sites_of": "Hf", "barrier_eV": {"r²SCAN": 1.35, "PBEsol": 1.35, "RPBE": 1.36}, "end_over_start_eV": {"r²SCAN": -0.29, "PBEsol": -0.28, "RPBE": -0.27}, "vacancy's_formation_energy_with_no_guest_eV": {"r²SCAN": 2.23, "PBEsol": 2.63, "RPBE": 1.91}, "log10_of_the_hop's_rate_per_s": {"100 °C": {"r²SCAN": -5.3, "PBEsol": -5.4, "RPBE": -5.5, "spread": 0.2}, "400 °C": {"r²SCAN": 3.1, "PBEsol": 3.0, "RPBE": 2.9, "spread": 0.2}}, "in_r²SCAN": {"at_the_start": {"neighbours": {"Hf": {"count": 8, "shortest_Å": 3.1, "mean_Å": 3.23}, "N": {"count": 4, "shortest_Å": 2.21, "mean_Å": 2.31}, "Si": {"count": 2, "shortest_Å": 2.69, "mean_Å": 2.75}}, "charge_e": 1.84, "volume_Å³": 14.0, "moment_μB": 0.0, "atoms_near": "N -1.38 0.94 -1.44; N -2.00 -1.11 0.33; N 2.21 -0.20 0.74; N 1.10 1.91 -0.88; Si 1.05 -1.56 -1.92; Si -1.07 1.87 1.79; Hf 2.07 1.97 1.21; Hf -0.09 0.51 -3.12; Hf -0.87 2.97 -0.81; Hf -2.42 -1.30 -1.66; Hf -3.07 0.98 0.34; Hf 2.32 -2.29 0.27; Hf 2.79 0.61 -1.64; Hf -1.96 -1.02 2.54"}, "at_the_top": {"neighbours": {"Hf": {"count": 7, "shortest_Å": 2.99, "mean_Å": 3.44}, "N": {"count": 3, "shortest_Å": 2.1, "mean_Å": 2.18}, "Si": {"count": 3, "shortest_Å": 2.96, "mean_Å": 3.12}}, "charge_e": 1.94, "volume_Å³": 15.5, "moment_μB": 0.0, "atoms_near": "N -1.05 -0.55 1.74; N 1.84 0.50 -0.90; N 1.08 -2.01 0.49; Si -1.59 2.49 0.14; Hf 1.83 -1.68 -1.65; Si 0.80 1.95 2.27; Hf -2.97 -0.19 0.93; Hf 1.45 2.71 -0.55; Hf -0.01 -2.17 2.48; Si 0.14 -0.62 -3.23; N -3.12 -0.20 -1.25"}, "moving_most_across_the_top": "the guest", "at_the_end": {"neighbours": {"Hf": {"count": 8, "shortest_Å": 3.06, "mean_Å": 3.35}, "N": {"count": 4, "shortest_Å": 2.11, "mean_Å": 2.17}, "Si": {"count": 2, "shortest_Å": 2.62, "mean_Å": 2.95}}, "charge_e": 1.98, "volume_Å³": 13.2, "moment_μB": 0.0}, "jump_Å": 3.22, "neighbours_left_behind": 10, "other_atoms_that_moved_over_1_Å": [], "band": [[0.0, 0.0], [0.2, 0.3], [0.6, 0.92], [1.1, 0.9], [1.4, 1.19], [2.0, 1.37], [2.5, 0.6], [2.8, 0.29], [3.1, -0.19], [3.2, -0.25]], "moved_with_spin": false, "rise_in_the_cell's_pressure_from_start_to_top_GPa": 0.23, "estimated_change_at_a_relaxed_volume_eV": {"barrier": 0.01}}}, {"hop": 3, "cell": 2, "between_sites_of": "Hf", "barrier_eV": {"r²SCAN": 2.84, "PBEsol": 2.73, "RPBE": 2.54}, "end_over_start_eV": {"r²SCAN": -0.36, "PBEsol": -0.46, "RPBE": -0.2}, "log10_of_the_hop's_rate_per_s": {"100 °C": {"r²SCAN": -25.5, "PBEsol": -23.9, "RPBE": -21.4, "spread": 4.1}, "400 °C": {"r²SCAN": -8.1, "PBEsol": -7.3, "RPBE": -5.9, "spread": 2.2}}, "in_r²SCAN": {"at_the_start": {"neighbours": {"Hf": {"count": 8, "shortest_Å": 3.31, "mean_Å": 3.54}, "N": {"count": 4, "shortest_Å": 2.02, "mean_Å": 2.27}, "Si": {"count": 2, "shortest_Å": 2.72, "mean_Å": 2.81}}, "charge_e": 2.19, "volume_Å³": 13.2, "moment_μB": 0.0, "cell's_moment_μB": 0.4, "atoms_near": "N -1.97 0.18 0.38; N 0.50 -2.00 0.34; N 0.21 1.35 -1.67; Si 1.36 1.81 1.51; N 2.15 -0.78 -1.64; Si 0.22 0.06 2.89; Hf 1.24 2.92 -0.96; Hf -2.33 0.49 2.31; Hf 1.10 0.32 -3.16; Hf 2.58 -2.21 -0.08; Hf -3.11 -1.53 0.04; N -2.03 -2.53 -1.38"}, "at_the_top": {"neighbours": {"Hf": {"count": 5, "shortest_Å": 2.96, "mean_Å": 3.43}, "N": {"count": 2, "shortest_Å": 1.98, "mean_Å": 2.01}, "Si": {"count": 2, "shortest_Å": 2.63, "mean_Å": 2.79}}, "charge_e": 2.08, "volume_Å³": 15.7, "moment_μB": 0.0, "atoms_near": "N -1.76 -0.83 0.35; N 0.81 0.41 -1.82; Si 2.00 0.84 1.49; Si 0.71 -1.13 2.62; Hf 1.99 1.91 -1.06; N 0.36 2.97 -0.36; Hf -1.89 -0.69 2.37; N 0.95 -3.35 0.36"}, "moving_most_across_the_top": "the guest", "at_the_end": {"neighbours": {"Hf": {"count": 7, "shortest_Å": 3.14, "mean_Å": 3.41}, "N": {"count": 5, "shortest_Å": 2.02, "mean_Å": 2.19}, "Si": {"count": 1, "shortest_Å": 3.11, "mean_Å": 3.11}}, "charge_e": 2.36, "volume_Å³": 11.9, "moment_μB": 0.0}, "jump_Å": 2.97, "neighbours_left_behind": 10, "other_atoms_that_moved_over_1_Å": [], "band": [[0.0, 0.0], [0.1, 0.11], [0.4, 0.74], [0.8, 1.96], [1.3, 2.76], [1.8, 2.29], [2.3, 1.43], [2.6, 0.73], [2.9, -0.13], [3.0, -0.33], [3.0, -0.36]], "moved_with_spin": false, "rise_in_the_cell's_pressure_from_start_to_top_GPa": 0.62, "estimated_change_at_a_relaxed_volume_eV": {"barrier": -0.05}}}, {"hop": 4, "cell": 3, "between_sites_of": "Hf", "barrier_eV": {"r²SCAN": 1.84, "PBEsol": 1.82, "RPBE": 1.55}, "end_over_start_eV": {"r²SCAN": 0.98, "PBEsol": 1.06, "RPBE": 0.81}, "vacancy's_formation_energy_with_no_guest_eV": {"r²SCAN": 2.15, "PBEsol": 2.54, "RPBE": 1.77}, "log10_of_the_hop's_rate_per_s": {"100 °C": {"r²SCAN": -11.9, "PBEsol": -11.7, "RPBE": -8.0, "spread": 3.9}, "400 °C": {"r²SCAN": -0.6, "PBEsol": -0.5, "RPBE": 1.6, "spread": 2.2}}, "in_r²SCAN": {"at_the_start": {"neighbours": {"Hf": {"count": 9, "shortest_Å": 3.04, "mean_Å": 3.32}, "N": {"count": 7, "shortest_Å": 2.09, "mean_Å": 2.32}}, "charge_e": 2.4, "volume_Å³": 10.9, "moment_μB": 0.0, "atoms_near": "N 1.11 -1.56 -0.84; N 0.56 1.03 -1.81; N -1.98 0.89 -0.44; N 2.00 0.12 1.14; N -0.44 -1.06 2.04; N -1.44 -1.97 -0.48; N 0.09 2.05 1.66; Hf 0.84 0.46 2.89; Hf 2.27 -0.31 -2.18; Hf 2.49 -1.91 0.67; Hf -1.81 2.51 1.02; Hf -3.08 -0.83 -0.85; Hf -1.55 1.24 -2.67; Hf 0.00 -3.00 -1.79; Hf -0.89 -3.19 1.16; Hf -2.45 -0.76 2.44"}, "at_the_top": {"neighbours": {"Hf": {"count": 8, "shortest_Å": 3.12, "mean_Å": 3.45}, "N": {"count": 3, "shortest_Å": 1.98, "mean_Å": 2.03}, "Si": {"count": 1, "shortest_Å": 2.7, "mean_Å": 2.7}}, "charge_e": 2.13, "volume_Å³": 13.9, "moment_μB": 0.0, "cell's_moment_μB": 0.1, "atoms_near": "N -0.97 0.50 1.66; N 1.12 -1.29 1.07; N -0.41 -0.43 -2.01; Si 0.65 2.56 -0.60; Hf 0.80 1.20 -2.76; Hf -0.20 -1.26 2.85; Hf 1.15 -1.92 -2.27; Hf -2.93 0.85 0.98; N -3.13 -0.65 -0.53; N 0.03 -3.20 -0.97; N 2.42 -0.12 -2.57"}, "moving_most_across_the_top": "the guest", "at_the_end": {"neighbours": {"Hf": {"count": 7, "shortest_Å": 3.06, "mean_Å": 3.34}, "N": {"count": 4, "shortest_Å": 2.0, "mean_Å": 2.11}, "Si": {"count": 1, "shortest_Å": 2.77, "mean_Å": 2.77}}, "charge_e": 2.24, "volume_Å³": 12.3, "moment_μB": 0.0, "cell's_moment_μB": 0.2}, "jump_Å": 2.72, "neighbours_left_behind": 10, "other_atoms_that_moved_over_1_Å": [], "band": [[0.0, 0.0], [0.3, 0.11], [0.6, 0.37], [1.0, 0.98], [1.5, 1.61], [1.9, 1.86], [2.2, 1.79], [2.5, 1.63], [2.6, 1.27], [2.7, 1.02]], "moved_with_spin": false, "rise_in_the_cell's_pressure_from_start_to_top_GPa": 0.48, "estimated_change_at_a_relaxed_volume_eV": {"barrier": 0.0}}}], "run_times": ["r²SCAN relaxations and elastic bands in our DFT code, for a hop into a vacancy, 3 runs (111 atoms): 30 to 61 s each on one H200.", "searches for lower electronic states, and single points in r²SCAN, PBEsol and RPBE, in our DFT code, 4 runs (111 atoms): 88 to 155 s each on one H200.", "r²SCAN relaxations and elastic bands in our DFT code, for a hop into a vacancy (111 atoms): 57 s on one H100.", "r²SCAN relaxation of an element's crystal in our DFT code (2 atoms): 15 s on 8 vCPUs (AMD EPYC).", "PBEsol relaxation of an element's crystal in our DFT code (2 atoms): 10 s on 8 vCPUs (AMD EPYC).", "RPBE relaxation of an element's crystal in our DFT code (2 atoms): 11 s on 8 vCPUs (AMD EPYC).", "searches for lower electronic states, and single points in r²SCAN, PBEsol and RPBE, in our DFT code, 3 runs (112 atoms): 42 to 48 s each on one H100."]}